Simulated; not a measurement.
{"formula": "Mg3O(OH)4", "space_group": "P-3m1", "property": "effective masses", "method": {"name": "r²SCAN+rVV10 without spin–orbit coupling or phonons, as the bare bands' conductivity masses, averaged over each edge's carriers at 300 K", "program": "The DFT code and BoltzTraP2 26.3.1", "known_error": "We have no test on bands as narrow as its holes', whose masses depend strongly on the functional, and whose real carriers often hop as small polarons, while in our tests the electrons' masses of 12 semiconductors were 8% off HSE06's."}, "notes": ["A carrier's mass is the harmonic mean over directions.", "The distance to the next band is the least at one k-point, among the states within 0.1 eV of the edge.", "Values are capped at 50 mₑ. A heavier mass is only rough, and the interpolation's noise can make it far too light.", "The remaining notes are on the crystal's structure and ground state.", "The gap in r²SCAN+rVV10 is typically 20 to 30% too narrow, by our tests."], "values": {"electron_mass_mₑ": 0.47, "electron_masses_by_direction_mₑ": {"in the ab plane": 0.46, "along c": 0.48}, "electron_density_of_states_mass_mₑ": 0.46, "effective_density_of_conduction_states_at_300_K_per_cm3": 7.8e+18, "conduction_bottom_at": "Γ", "distance_to_the_next_conduction_band_eV": 0.98, "hole_mass_mₑ": 3.1, "hole_masses_by_direction_mₑ": {"in the ab plane": 2.1, "along c": "over 50"}, "hole_density_of_states_mass_mₑ": 6.0, "effective_density_of_valence_states_at_300_K_per_cm3": 3.6e+20, "valence_top_at": "Γ", "distance_to_the_next_valence_band_eV": 0.0}, "structure": {"cell": {"a": 3.078, "c": 11.932}, "sites": [["Mg", "1a", 0, 0, 0], ["Mg", "2d", "1/3", "2/3", 0.3988], ["O", "1b", 0, 0, 0.5], ["O", "2d", "1/3", "2/3", 0.0878], ["O", "2d", "1/3", "2/3", 0.6889], ["H", "2d", "1/3", "2/3", 0.1681], ["H", "2d", "1/3", "2/3", 0.7693]], "relaxed_in": "r²SCAN+rVV10", "starting_structure": "a calculated one from the Materials Project"}, "ground_state": {"method": "r²SCAN+rVV10", "program": "dft", "energy_above_hull_meV_per_atom": 17, "magnetic_order": "none"}, "notes_on_the_results": {"notes": ["Holes, whose edge lies at Γ: 2.06 mₑ in the ab plane and 14000 along c, with a harmonic mean of 3.09. Their density-of-states mass, with all bands and valleys, is 5.96 mₑ. Two bands meet at the edge, to within 5 meV."]}, "run_times": {"this_property": ["r²SCAN+rVV10 single point with band energies, 4 runs (12 atoms, 144 k-points): from 3 s (bands at 1 k-point) to 5 s (bands at 69 k-points) on 4 vCPUs (AMD EPYC), summing to 16 s.", "r²SCAN+rVV10 single point with band energies, 2 runs (12 atoms, 144 k-points, bands at 320 k-points): 8 to 12 s each on 16 vCPUs (Intel Xeon).", "BoltzTraP2, band interpolation and Boltzmann transport (12 atoms, 3 bands, 199 irreducible k-points): 6 s on 4 vCPUs (Intel Xeon).", "Together these used 6.8 vCPU-minutes."]}}